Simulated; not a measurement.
{"formula": "ZrRu2RhB", "space_group": "P4/mmm", "property": "plasma frequency and Fermi velocity", "method": {"name": "r²SCAN", "program": "The DFT code and BoltzTraP2 26.3.1", "known_error": "In our tests on 28 metals, its plasma frequencies missed the measured ones by 13% in the median and were mostly too high, most of all in the magnets Fe and FeSn, at 1.7 and 2.6 times the measured."}, "notes": ["BoltzTraP2 interpolated the bands from 270 irreducible k-points. The sums over the Fermi surface are at 300 K, without spin–orbit coupling. The plasma frequency is Drude's, unscreened. All electrons are taken to have one mean free path λ, which isn't calculated. Correlations that make electrons heavier are left out."], "values": {"plasma_frequency_eV": 4.15, "rms_fermi_velocity_1e5_m_per_s": 5.21, "resistivity_times_mean_free_path_1e-16_ohm_m2": 15.5, "lowest_plasma_frequency_eV": 3.54, "highest_plasma_frequency_eV": 4.42, "resistivity_times_mean_free_path_along_best_axis_1e-16_ohm_m2": 13.9, "resistivity_times_mean_free_path_along_worst_axis_1e-16_ohm_m2": 20.2}, "structure": {"cell": {"a": 4.123, "c": 4.059}, "sites": [["Zr", "1a", 0, 0, 0], ["Ru", "2e", 0, 0.5, 0.5], ["Rh", "1c", 0.5, 0.5, 0], ["B", "1d", 0.5, 0.5, 0.5]], "relaxed_in": "r²SCAN", "starting_structure": "a calculated one from the Alexandria database"}, "ground_state": {"method": "r²SCAN", "program": "dft", "energy_above_hull_meV_per_atom": 18, "magnetic_order": "none"}, "notes_on_the_results": {"notes": ["The plasma frequency is 4.42 eV in the ab plane and 3.54 along c, with a root mean square of 4.15. On their own k-mesh, these sums have 0.33 states per eV and atom at the Fermi level.", "The resistivity times λ is 13.9 × 10⁻¹⁶ Ω m² in the ab plane and 20.2 along c, with a harmonic mean of 15.5."]}, "run_times": {"this_property": ["r²SCAN single point with band energies, 3 runs (5 atoms, 640 k-points): from 10 s (bands at 112 k-points) to 15 s (bands at 320 k-points) on 4 vCPUs (AMD EPYC), summing to 38 s.", "BoltzTraP2, band interpolation and Boltzmann transport, 2 runs (5 atoms, 4 bands): 6 s (112 irreducible k-points) and 6 s (270 irreducible k-points) on 4 vCPUs (AMD EPYC).", "Together these used 3.3 vCPU-minutes."]}}